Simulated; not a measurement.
{"formula": "ZrPd3Au3", "space_group": "P6_3/m", "property": "Mössbauer parameters", "of": {"nucleus": "197Au"}, "method": {"name": "r²SCAN", "program": "dft", "known_error": "Those of linear gold(I) were 11 to 38% too small, and those of square-planar gold(III) up to 1.9 mm/s off, most of all where the measured one is near zero."}, "notes": ["Spin–orbit coupling is left out, which can move the gradients at and beside Au. In our tests it moved some heavy elements' by next to nothing, and Bi's in Bi₂Se₃ by over half.", "The line was fitted to shifts from −1.47 to +2.45 mm/s, so one outside that range may be further off."], "structure": {"cell": {"a": 7.554, "c": 4.762}, "sites": [["Zr", "2c", "1/3", "2/3", 0.25], ["Pd", "6h", 0.052, 0.2438, 0.25], ["Au", "6h", 0.4662, 0.3706, 0.25]], "relaxed_in": "r²SCAN", "starting_structure": "a calculated one from the Alexandria database"}, "values": {"sites": {"Au": {"isomer_shift_mm_per_s": null, "quadrupole_splitting_mm_per_s": -1.0, "Vzz_1e21_V_per_m2": -9.16, "asymmetry": 0.4, "Vzz_axis": "at right angles to c"}}}, "ground_state": {"method": "r²SCAN", "program": "dft", "energy_above_hull_meV_per_atom": 75, "magnetic_order": "none"}, "notes_on_the_results": {"notes": ["The parameters are for atoms at rest. Velocities are for the γ ray of 77.3 keV. The splitting has the sign of eQVzz, for the ground level's tabulated quadrupole moment Q of +547 mb (Stone, IAEA, INDC(NDS)-0833, 2021).", "At Au the isomer shift comes out as +3.04 mm/s.", "By Löwdin's projections in the DFT code, Au's d orbitals hold 9.63 electrons, and dxy + dx²−y² − (dxz + dyz)/2 − dz² is −0.04, with z along the axis of Vzz. These counts move charge from anions to cations, so they compare only between sites with like neighbours, and to about 0.03 electron. A positive imbalance makes Vzz more positive, but uneven p orbitals, which aren't counted, often outweigh it.", "The isomer shift is against a source in Pt, from the density at the nucleus by a straight line that is fitted to the measured shifts of 12 sites. It misses those by nearly a fifth of their range, so the shift isn't given as a value."]}, "run_times": {"this_property": ["r²SCAN single point with electric field gradients (14 atoms, 1,050 k-points): 68 s on 4 vCPUs (Intel Xeon).", "r²SCAN single point with electric field gradients on a coarser k-mesh as a check (14 atoms, 539 k-points): 50 s on 4 vCPUs (Intel Xeon).", "r²SCAN single point (14 atoms, 539 k-points): 18 s on 16 vCPUs (Intel Xeon).", "Together these used 13 vCPU-minutes."]}}